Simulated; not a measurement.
{"formula": "BaFe(BO3)2", "space_group": "P-1", "property": "infrared spectrum", "method": {"name": "r²SCAN+U (U = 2.5 eV on Fe), from the harmonic vibrations at Γ and the Born charges, with those charges from Berry phases, and with the electronic permittivity in HSE06", "program": "dft", "known_error": "In our tests of r²SCAN on 200 measured infrared and Raman lines of 41 crystals, half of the frequencies were within 1.6% and nine in ten within 7%, soft ones worst, but no intensity was compared with a measurement; none of those tests was on a magnet."}, "notes": ["In our tests HSE06's electronic permittivity was 5% below the measured one in MnO, and 7 to 25% below PBEsol+U's in four oxides.", "By symmetry, the optical modes are 12Ag, seen in Raman spectra alone; and 15Au, seen in infrared spectra alone.", "Only a few kinds of bond are examined in naming a mode's motion, so it may also stretch others.", "The lines are at their harmonic, transverse frequencies. Stability away from Γ wasn't calculated. Intensities are areas, averaged over directions and for a mole of the formula as it's written. A relative one has the largest as 100, and is null where symmetry forbids the line. Only the main shares of the kinetic energy are given.", "The remaining notes are on the crystal's structure and ground state.", "In our tests on oxides, the gap in r²SCAN with a U missed measured ones by 0.5 eV on average, and was about as often too wide as too narrow.", "r²SCAN+U can choose the wrong magnetic order, or give one to a crystal that really has none."], "caution": "The crystal's structure or ground state is in some doubt; see the notes after the results.", "structure": {"cell": {"a": 4.835, "b": 4.971, "c": 6.354, "alpha": 91.69, "beta": 111.01, "gamma": 118.51}, "sites": [["Ba", "1a", 0, 0, 0], ["Fe", "1g", 0, 0.5, 0.5], ["B", "2i", 0.4562, 0.2353, 0.6834], ["O", "2i", 0.227, 0.3185, 0.6993], ["O", "2i", 0.2356, 0.5265, 0.3121], ["O", "2i", 0.3978, 0.9462, 0.7082]], "relaxed_in": "r²SCAN+U (U = 2.5 eV on Fe)", "starting_structure": "a calculated one from the Alexandria database"}, "values": {"infrared_active_lines": 15, "strongest_line_cm-1": 1122, "its_intensity_km_per_mol": 5652, "total_intensity_km_per_mol": 12804, "highest_polar_longitudinal_frequency_cm-1": 1375, "lines": [{"frequency_cm-1": 99, "symmetry": "Au", "relative_intensity": 2, "raman_active": false, "kinetic_energy": "Ba 53%, O 29%"}, {"frequency_cm-1": 104, "symmetry": "Au", "relative_intensity": 2, "raman_active": false, "kinetic_energy": "Ba 49%, O 36%"}, {"frequency_cm-1": 110, "symmetry": "Au", "relative_intensity": 3, "raman_active": false, "kinetic_energy": "Ba 51%, O 35%"}, {"frequency_cm-1": 139, "symmetry": "Ag", "relative_intensity": null, "raman_active": true, "kinetic_energy": "O 91%", "motion": "shifts BO₃ groups"}, {"frequency_cm-1": 166, "symmetry": "Ag", "relative_intensity": null, "raman_active": true, "kinetic_energy": "O 91%", "motion": "shifts BO₃ groups"}, {"frequency_cm-1": 217, "symmetry": "Ag", "relative_intensity": null, "raman_active": true, "kinetic_energy": "O 95%", "motion": "turns BO₃ groups"}, {"frequency_cm-1": 230, "symmetry": "Au", "relative_intensity": 5, "raman_active": false, "kinetic_energy": "O 61%, Fe 34%"}, {"frequency_cm-1": 240, "symmetry": "Au", "relative_intensity": 3, "raman_active": false, "kinetic_energy": "O 77%, Fe 20%", "motion": "turns BO₃ groups"}, {"frequency_cm-1": 267, "symmetry": "Au", "relative_intensity": 3, "raman_active": false, "kinetic_energy": "O 77%, Fe 17%", "motion": "turns BO₃ groups"}, {"frequency_cm-1": 273, "symmetry": "Au", "relative_intensity": 13, "raman_active": false, "kinetic_energy": "O 62%, Fe 27%", "motion": "stretches Fe–O"}, {"frequency_cm-1": 295, "symmetry": "Ag", "relative_intensity": null, "raman_active": true, "kinetic_energy": "O 90%", "motion": "turns BO₃ groups"}, {"frequency_cm-1": 324, "symmetry": "Ag", "relative_intensity": null, "raman_active": true, "kinetic_energy": "O 95%", "motion": "turns BO₃ groups"}, {"frequency_cm-1": 370, "symmetry": "Ag", "relative_intensity": null, "raman_active": true, "kinetic_energy": "O 75%, B 25%", "motion": "shifts BO₃ groups"}, {"frequency_cm-1": 378, "symmetry": "Au", "relative_intensity": 25, "raman_active": false, "kinetic_energy": "Fe 53%, O 43%", "motion": "stretches Fe–O"}, {"frequency_cm-1": 417, "symmetry": "Au", "relative_intensity": 9, "raman_active": false, "kinetic_energy": "Fe 50%, O 41%", "motion": "stretches Fe–O"}, {"frequency_cm-1": 566, "symmetry": "Ag", "relative_intensity": null, "raman_active": true, "kinetic_energy": "O 92%", "motion": "bends BO₃ groups"}, {"frequency_cm-1": 578, "symmetry": "Au", "relative_intensity": 0, "raman_active": false, "kinetic_energy": "O 87%", "motion": "bends BO₃ groups"}, {"frequency_cm-1": 583, "symmetry": "Ag", "relative_intensity": null, "raman_active": true, "kinetic_energy": "O 88%", "motion": "bends BO₃ groups"}, {"frequency_cm-1": 604, "symmetry": "Au", "relative_intensity": 1, "raman_active": false, "kinetic_energy": "O 82%", "motion": "bends BO₃ groups"}, {"frequency_cm-1": 709, "symmetry": "Au", "relative_intensity": 5, "raman_active": false, "kinetic_energy": "B 75%, O 24%", "motion": "bends BO₃ groups"}, {"frequency_cm-1": 735, "symmetry": "Ag", "relative_intensity": null, "raman_active": true, "kinetic_energy": "B 69%, O 31%", "motion": "bends BO₃ groups"}, {"frequency_cm-1": 927, "symmetry": "Ag", "relative_intensity": null, "raman_active": true, "kinetic_energy": "O 97%", "motion": "stretches B–O symmetrically"}, {"frequency_cm-1": 948, "symmetry": "Au", "relative_intensity": 2, "raman_active": false, "kinetic_energy": "O 98%", "motion": "stretches B–O symmetrically"}, {"frequency_cm-1": 1110, "symmetry": "Ag", "relative_intensity": null, "raman_active": true, "kinetic_energy": "B 75%, O 25%", "motion": "stretches B–O antisymmetrically"}, {"frequency_cm-1": 1122, "symmetry": "Au", "relative_intensity": 100, "raman_active": false, "kinetic_energy": "B 72%, O 28%", "motion": "stretches B–O antisymmetrically"}, {"frequency_cm-1": 1252, "symmetry": "Au", "relative_intensity": 54, "raman_active": false, "kinetic_energy": "B 71%, O 29%", "motion": "stretches B–O antisymmetrically"}, {"frequency_cm-1": 1264, "symmetry": "Ag", "relative_intensity": null, "raman_active": true, "kinetic_energy": "B 71%, O 29%", "motion": "stretches B–O antisymmetrically"}]}, "ground_state": {"method": "r²SCAN+U", "program": "dft", "energy_above_hull_meV_per_atom": 85, "magnetic_order": "antiferromagnetic", "kind_of_order_is_decided_in_this_method": false}, "notes_on_the_results": {"notes": ["The Born charges, as means over directions and each element's atoms, are 3.11 for Ba, 3.53 for Fe, 2.41 for B and −1.91 for O. A line's dipole needn't follow from the mean Born charges, since their principal values run from 2.36 to 4.32 for Ba, from 1.50 to 5.17 for Fe, from 0.31 to 4.59 for B and from −3.78 to −0.40 for O.", "The remaining notes are on the crystal's structure and ground state.", "The crystal's relaxation began in space group R-3 with 10 atoms in the primitive cell, and didn't keep that symmetry.", "The magnetic order is undecided, since the states that were compared may fill their orbitals differently.", "Against the structure on which the magnetic orders were first compared, the lowest one's relaxation strains the crystal by up to 3.3% and shifts atoms by up to 0.12 Å."]}, "run_times": {"this_property": ["r²SCAN+U finite-difference Γ-point phonons with their ground state (20 atoms, 160 k-points, spin-polarised): 30 min on 16 vCPUs (Intel Xeon).", "r²SCAN+U single point with Berry-phase polarisation, 31 runs (20 atoms, 240 k-points, spin-polarised): 22 s to 1.8 min each on 16 vCPUs, summing to 30 min.", "HSE06 single point (20 atoms, 36 k-points, spin-polarised): 7.0 min on 16 vCPUs (Intel Xeon).", "HSE06 DFPT permittivity and Born charges with their ground state (20 atoms, 36 k-points, further k-points of its own for the field's response, spin-polarised): 6.4 min on 32 vCPUs (Intel Xeon).", "Together these used 21 vCPU-hours."]}}